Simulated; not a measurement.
{"formula": "SrAl12", "space_group": "I4/mmm", "property": "electric field gradients and quadrupole couplings", "method": {"name": "r²SCAN", "program": "dft", "known_error": "In our tests on 74 crystals, 83 quadrupole couplings of various elements lay typically 10% from the measured ones, and within 25% four times in five, though small ones can be far off."}, "notes": ["The gradients are for atoms at rest. Vzz is the tensor's principal value of largest size. A coupling is the size of eQVzz/h, for the isotope's tabulated quadrupole moment Q (Stone, IAEA, INDC(NDS)-0833, 2021). A site's number counts its element's sites in the structure's order."], "caution": "Some of these results are doubtful; see the notes after them.", "values": {"sites": {"Sr": {"Vzz_1e21_V_per_m2": 0.2, "asymmetry": 0.0, "isotope": "87Sr", "quadrupole_coupling_size_MHz": 1.5, "highest_NQR_line_MHz": 0.25}, "Al1": {"Vzz_1e21_V_per_m2": -0.61, "asymmetry": 0.09, "Vzz_axis": "at 28° to its shortest bond (to Al)", "isotope": "27Al", "quadrupole_coupling_size_MHz": 2.17, "highest_NQR_line_MHz": 0.651}, "Al2": {"Vzz_1e21_V_per_m2": 1.33, "asymmetry": 0.33, "Vzz_axis": "along c", "isotope": "27Al", "quadrupole_coupling_size_MHz": 4.71, "highest_NQR_line_MHz": 1.38}, "Al3": {"Vzz_1e21_V_per_m2": 1.13, "asymmetry": 0.31, "Vzz_axis": "at right angles to c", "isotope": "27Al", "quadrupole_coupling_size_MHz": 3.99, "highest_NQR_line_MHz": 1.18}}}, "structure": {"cell": {"a": 9.352, "c": 5.379}, "sites": [["Sr", "2a", 0, 0, 0], ["Al", "8f", 0.25, 0.25, 0.25], ["Al", "8i", 0.3562, 0, 0], ["Al", "8j", 0.2718, 0.5, 0]], "relaxed_in": "r²SCAN", "starting_structure": "a calculated one from the Alexandria database"}, "ground_state": {"method": "r²SCAN", "program": "dft", "energy_above_hull_meV_per_atom": 51, "magnetic_order": "none"}, "notes_on_the_results": {"notes": ["At Al1, a coarser mesh of k-points changes the gradient by 6%.", "By Löwdin's projections, Al1's p orbital along the axis of Vzz holds 0.69 electrons, and the two across it 0.72 each on average; Al2's p orbital along the axis of Vzz holds 0.61 electrons, and the two across it 0.68 each on average; Al3's p orbital along the axis of Vzz holds 0.68 electrons, and the two across it 0.70 each on average. These counts move charge from anions to cations, so they compare only between sites with like neighbours, and to about 0.03 electron. In our tests an imbalance of under 0.2 electron followed the gradient poorly.", "At Sr, a coarser mesh of k-points may change the gradient by up to a quarter, or by 0.04 × 10²¹ V/m² where it is small."]}, "run_times": {"this_property": ["r²SCAN single point with electric field gradients (13 atoms, 864 k-points): 6 s on 16 vCPUs (AMD EPYC).", "r²SCAN single point with electric field gradients (13 atoms, 384 k-points): 7 s on 4 vCPUs (AMD EPYC).", "r²SCAN single point (13 atoms, 384 k-points): 11 s on 4 vCPUs (AMD EPYC).", "Together these used 2.8 vCPU-minutes."]}}